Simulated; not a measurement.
{"formula": "C2H3CuO2", "space_group": "P2_1/m", "property": "band gap under pressure", "method": {"name": "r²SCAN+rVV10, from cells of slightly less and more volume with the shape and atoms relaxed, at 0 K", "program": "dft", "known_error": "In our tests of r²SCAN on nine mostly stiff crystals without moments, the gap's dE/d ln V was on average 1.0 eV from the measured one and its dE/dP 7 meV per GPa, though a soft crystal's error per GPa can be many times that."}, "notes": ["Its molecules, chains or layers are only weakly bound to one another, so the modulus, and any slope per GPa, is rough.", "The remaining notes are on the crystal's structure and ground state.", "r²SCAN binds monovalent Cu in oxides too weakly against divalent Cu and the metal, by about 0.1 eV for each Cu atom in our test against measurement. So it makes Cu₂O unstable against CuO and Cu, though the real one is stable.", "r²SCAN+rVV10 puts Cu's and Ag's filled d levels too high, so such a compound's gap is typically 0.6 to 1.1 eV too narrow, and can close."], "caution": "Some of these results are doubtful; see the notes after them.", "values": {"gap_slope_with_pressure_meV_per_GPa": -55.6, "gap_slope_with_log_volume_eV": 0.9, "least_direct_gap_slope_with_log_volume_eV": 0.58, "hydrostatic_bulk_modulus_GPa": 16.2}, "structure": {"cell": {"a": 5.136, "b": 5.762, "c": 9.839, "beta": 92.63}, "sites": [["Cu", "2e", 0.0875, 0.25, 0.0405], ["Cu", "2e", 0.6618, 0.25, 0.9171], ["H", "2e", 0.4051, 0.25, 0.6259], ["H", "2e", 0.6399, 0.25, 0.4188], ["H", "4f", 0.1264, 0.0977, 0.559], ["H", "4f", 0.3811, 0.0984, 0.3287], ["C", "2e", 0.0741, 0.25, 0.7518], ["C", "2e", 0.1938, 0.25, 0.6161], ["C", "2e", 0.5088, 0.25, 0.3289], ["C", "2e", 0.6546, 0.25, 0.2008], ["O", "2e", 0.2226, 0.25, 0.8585], ["O", "2e", 0.5145, 0.25, 0.0899], ["O", "2e", 0.8277, 0.25, 0.7517], ["O", "2e", 0.9, 0.25, 0.2057]], "relaxed_in": "r²SCAN+rVV10", "starting_structure": "a measured one from the Crystallography Open Database"}, "ground_state": {"method": "r²SCAN+rVV10", "program": "dft", "energy_above_hull_meV_per_atom": 153, "band_gap_eV": 1.42, "magnetic_order": "none"}, "notes_on_the_results": {"notes": ["With 2% less and more volume (steps of 0.02 in ln V), and the shape and atoms relaxed, the pressure changes by +0.35 and −0.30 GPa, which is a bulk modulus of 16.2 GPa. Each 1% of volume changes a by 0.09%, b by 0.32% and c by 0.57%, and the angles too.", "The r²SCAN+rVV10 gap changes by −18 meV when squeezed and by +18 meV when stretched, so dE/d ln V is 0.90 eV and dE/dP is −55.6 meV per GPa.", "The least direct gap changes by −11 meV when squeezed and by +12 meV when stretched, so its dE/d ln V is 0.58 eV and its dE/dP is −35.6 meV per GPa.", "Its elastic constants didn't settle whether the structure is mechanically stable, and these results are for it with its symmetry kept.", "A slope of under 1 eV in the volume is within the method's error, so even its sign is unsure.", "The remaining notes are on the crystal's structure and ground state.", "Its volume ends 8% smaller and its cell's b ends 7% shorter than in the measured structure from which it began. The calculation leaves out thermal and zero-point expansion."]}, "run_times": {"this_property": ["r²SCAN+rVV10 relaxation in a fixed cell, 9 runs (32 atoms, 140 k-points): from 14 s (1 step) to 39 s (9 steps) on 16 vCPUs (AMD EPYC), summing to 3.8 min.", "r²SCAN+rVV10 single point with band energies, 3 runs (32 atoms, 36 k-points): from 9 s (bands at 27 k-points) to 12 s (bands at 60 k-points) on 16 vCPUs (AMD EPYC), summing to 32 s.", "Together these used 69 vCPU-minutes."]}}